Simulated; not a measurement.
{"formula": "Mo(O2)F5", "space_group": "Immm", "property": "Bader charges", "method": {"name": "r²SCAN+rVV10, with Bader's analysis of the density", "program": "our DFT code", "known_error": "In our tests on over 100 crystals, our DFT code's and VASP's mean charges of an element differed by 0.01 e in the median, and by about 0.3 e at most, in perchlorates, where our DFT code's match a calculation with all the electrons."}, "notes": ["Sites are numbered by element in the order of the structure's list, and are given only where an element's atoms differ by 0.05 e or more.", "A Bader charge is not an oxidation state: in a salt it's usually smaller, and in an alloy it also counts how the atoms share the space.", "Our own script averages the atoms' charges, and gives any maximum of the density on a bond between two like atoms of a non-metal or metalloid to those atoms.", "Electrons between the atoms, as in an electride, count as an atom's unless the density has a maximum there.", "The remaining notes are on the crystal's structure and ground state.", "r²SCAN+rVV10 can give a metal moments that are too large, or that the real one lacks, and can choose the wrong order."], "caution": "The crystal's structure or ground state is in some doubt; see the notes after the results.", "values": {"mean_charges_e": {"Mo": 2.92, "O": 0.0, "F": -0.59}, "charges_of_unlike_sites_e": {"F1": -0.66, "F2": -0.57}, "mean_basin_volumes_Å3": {"Mo": 9.2, "O": 15.5, "F": 15.5}}, "structure": {"cell": {"a": 3.987, "b": 7.367, "c": 8.211}, "sites": [["Mo", "2a", 0, 0, 0], ["O", "4f", 0.3488, 0.5, 0], ["F", "2b", 0, 0.5, 0.5], ["F", "8l", 0, 0.1768, 0.1586]], "relaxed_in": "r²SCAN+rVV10", "starting_structure": "a calculated one from the Alexandria database"}, "ground_state": {"method": "r²SCAN+rVV10", "program": "our DFT code", "energy_above_hull_meV_per_atom": 210, "magnetic_order": "ferromagnetic", "kind_of_order_is_decided_in_this_method": false}, "notes_on_the_results": {"notes": ["The basins leave out 3% of the cell, where the density is under 0.001 electrons per bohr³.", "The remaining notes are on the crystal's structure and ground state.", "The magnetic order is undecided, since the lowest states are too close to rank with confidence.", "The crystal's O₂ or O₃ groups have unpaired electrons, which r²SCAN+rVV10 spreads into a band. The superoxides of K, Rb and Cs are really insulators (Kováčik et al., 2012, arXiv:1206.1423), and this crystal may well be one too."]}, "run_times": {"this_property": ["Our DFT code, r²SCAN+rVV10 single point with Bader charges (8 atoms, 1,152 k-points, spin-polarised): 21 s on 16 vCPUs (AMD EPYC)."]}}